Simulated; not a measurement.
{"formula": "Na2CuPt2O6", "space_group": "C2/m", "property": "relaxed structure and formation energy", "method": {"name": "r²SCAN+U (U = 3 eV on Cu)", "program": "our DFT code", "known_error": "On oxides, oxysalts and halides of mono- and divalent Cu in our tests, each left out of the fit of its elements' energies, it missed measured formation enthalpies by 0.02 eV per atom on average. Its competing phases and elements may have used any of our builds. Put on one zero, their energies agreed within 0.13 meV per atom in nine of ten, but about one magnetic run in fifty ended in another state."}, "notes": ["A learned potential took the relaxation's first steps, and DFT finished it. No distortion of lower symmetry was looked for, except any that an order of spins or orbitals brings, so the crystal may be unstable against one.", "The values with spin–orbit coupling rest on a further run, with no atom moved and the spins started along c. All the others leave it out. In our tests on six compounds, our DFT code and VASP differed by 0.01 eV per atom on average in the coupling's effect on the formation energy.", "The hull is built from a list of measured and predicted phases of these elements, in the same method. Most of those were relaxed by a learned potential and then loosely by DFT, which in a few left the potential's cell as it was.", "The energies of the metals with a U, and of O₂, F₂ and Cl₂, each have a shift that is fitted to measured formation enthalpies.", "A label such as O1 counts that element's sites, in the structure's order.", "The formation energy is relative to bcc Na, Cu's fitted energy, fcc Pt and O₂'s fitted energy.", "Our list of phases has no other structure of this formula, so none was compared.", "Its gap is called direct or indirect in the zone of the magnetic cell, which is twice as large as the crystal's primitive cell and folds its bands.", "In our tests on ten oxides and oxychlorides of divalent Cu, the gap in r²SCAN with a U missed measured ones by 0.4 eV on average, and was from 1.0 too narrow to 0.4 too wide.", "r²SCAN+U can choose the wrong magnetic order, or give one to a crystal that really has none.", "Where Cu is beyond divalent, the gap and the moments can be false: r²SCAN with a U gave both to LaCuO₃, whose films are paramagnetic metals (Wang et al., arXiv:2504.07369, 2025)."], "caution": "Some of these results are doubtful; see the notes after them.", "structure": {"cell": {"a": 5.244, "b": 9.46, "c": 5.571, "beta": 107.42}, "sites": [["Na", "4g", 0, 0.1601, 0], ["Cu", "2c", 0, 0, 0.5], ["Pt", "4h", 0, 0.3348, 0.5], ["O", "4i", 0.2655, 0, 0.3161], ["O", "8j", 0.2318, 0.1791, 0.697]], "relaxed_in": "r²SCAN+U (U = 3 eV on Cu)", "before_relaxation": {"source": "a calculated one from the Alexandria database", "space_group": "C2/m", "cell": {"a": 5.32, "b": 9.648, "c": 5.647, "beta": 107.34}, "sites": [["Na", "4g", 0, 0.1597, 0], ["Cu", "2c", 0, 0, 0.5], ["Pt", "4h", 0, 0.3349, 0.5], ["O", "4i", 0.2653, 0, 0.32], ["O", "8j", 0.2309, 0.1803, 0.696]]}}, "values": {"formation_energy_eV_per_atom": -1.136, "energy_above_hull_meV_per_atom": 0, "band_gap_eV": 1.91, "gap_is_direct": false, "least_direct_gap_eV": 1.93, "density_g_per_cm3": 7.5, "volume_Å3_per_atom": 11.99, "magnetic_order": "antiferromagnetic", "kind_of_order_is_decided_in_this_method": false, "net_moment_μB_per_formula_unit": 0.0, "formation_energy_with_spin_orbit_eV_per_atom": -1.152, "band_gap_with_spin_orbit_eV": 1.87, "dimensions_of_bonding": 3, "is_polar": false, "nearest_neighbours_Å": {"Cu–O": 1.96, "Pt–O": 2.01, "Na–O": 2.36}, "neighbours": {"Na": "6 O (2 at 2.36, 2 at 2.39 and 2 at 2.42 Å) [NaO₆ octahedron, angles 77 to 105°]", "Cu": "6 O (2 at 1.96 and 4 at 2.18 Å) [CuO₆ octahedron, uneven bonds, angles 78 to 102°]", "Pt": "6 O (2 at 2.01, 2 at 2.03 and 2 at 2.06 Å) [PtO₆ octahedron, angles 81 to 101°]", "O1": "1 Cu at 1.96 Å, 2 Pt at 2.06 Å and 2 Na at 2.42 Å", "O2": "2 Pt at 2.01 and 2.03 Å, 1 Cu at 2.18 Å and 2 Na at 2.36 and 2.39 Å"}, "shortest_distances_of_other_pairs_Å": {"Na–Na": 3.03, "Cu–Pt": 3.05, "Pt–Pt": 3.07, "Na–Cu": 3.17, "Na–Pt": 3.2}, "lowest_mixture_of_other_formulas": [{"formula": "Na2PtO3", "space_group": "Fddd", "share_of_atoms": 0.545, "formation_energy_eV_per_atom": -1.409, "structure_is_from": "the Materials Project"}, {"formula": "PtO2", "space_group": "Pnnm", "share_of_atoms": 0.273, "formation_energy_eV_per_atom": -0.724, "structure_is_from": "the Materials Project"}, {"formula": "CuO", "space_group": "C2/c", "share_of_atoms": 0.182, "formation_energy_eV_per_atom": -0.813, "structure_is_from": "the Materials Project"}], "energy_above_that_mixture_meV_per_atom": -23}, "notes_on_the_results": {"notes": ["The lowest orders that were compared lie within 1 meV per magnetic atom of each other, so in this method the crystal would order only below about 10 K, if at all, unless other pairs of spins couple more strongly.", "Through its 6 O, Na shares edges with 3 Na, 2 Cu and 4 Pt, and corners with 2 Cu and 4 Pt. Through its 6 O, Cu shares edges with 4 Na and 6 Pt, and corners with 4 Na. Through its 6 O, Pt shares edges with 4 Na, 3 Cu and 3 Pt, and corners with 4 Na.", "The relaxed crystal is itself among the listed phases, one from Alexandria.", "The magnetic order is undecided, since the lowest states are too close to rank with confidence.", "The gap depends on the order: in r²SCAN+U and on the same k-points, another state, with a net moment of 1.0 μB per formula unit, has a gap that is 0.18 eV narrower.", "Occupations of the d shells' natural orbitals, out of 1 for each spin, with U = 3 eV on Cu: Cu, majority 1.00 × 4, 0.99 and minority 1.00 × 4, 0.32.", "The electrons with a U may settle in several states, and this is the lowest that a search found in this cell."]}, "run_times": {"relaxation_and_ground_state": ["The learned potential PET-MAD, first guess at the structure, which DFT may not use (11 atoms): 10 s on 4 vCPUs (Intel Xeon).", "Our DFT code, r²SCAN+U single point, 11 runs: from 12 s (11 atoms, 80 k-points, light settings) to 54 s (22 atoms, 40 k-points, spin-polarised, light settings) on 4 vCPUs (Intel Xeon), summing to 4.7 min.", "Our DFT code, r²SCAN+U single point, 4 runs (spin-polarised): from 15 s (22 atoms, 40 k-points, light settings) to 20 s (22 atoms, 48 k-points, light settings) on 16 vCPUs, summing to 66 s.", "Our DFT code, r²SCAN+U search for the lowest filling of the orbitals, 2 runs (spin-polarised, light settings): 19 s (11 atoms, 3×3×3 k-mesh) and 45 s (22 atoms, 12 k-points) on 4 vCPUs (Intel Xeon).", "Our DFT code, r²SCAN+U relaxation (11 atoms, 80 k-points, spin-polarised, 6 steps): 14 s on 16 vCPUs (Intel Xeon).", "Our DFT code, r²SCAN+U single point with band energies, 4 runs (22 atoms, spin-polarised): from 7 s (30 k-points, bands at 17 k-points) to 52 s (144 k-points, bands at 30 k-points) on 16 vCPUs, summing to 2.0 min.", "Our DFT code, r²SCAN+U+SOC single point with band energies (22 atoms, 30 k-points, bands at 17 k-points): 24 s on 16 vCPUs (AMD EPYC).", "Together these used 83 vCPU-minutes."]}}